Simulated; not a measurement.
{"formula": "Ca2ZnBiSb", "space_group": "Cmc2_1", "property": "Bader charges", "method": {"name": "r²SCAN+rVV10, with Bader's analysis of the density", "program": "our DFT code", "known_error": "In our tests on over 100 crystals, our DFT code's and VASP's mean charges of an element differed by 0.01 e in the median, and by about 0.3 e at most, in perchlorates, where our DFT code's match a calculation with all the electrons."}, "notes": ["Sites are numbered by element in the order of the structure's list, and are given only where an element's atoms differ by 0.05 e or more.", "A Bader charge is not an oxidation state: in a salt it's usually smaller, and in an alloy it also counts how the atoms share the space.", "Our own script averages the atoms' charges, and gives any maximum of the density on a bond between two like atoms of a non-metal or metalloid to those atoms.", "The values leave out spin–orbit coupling.", "The remaining notes are on the crystal's structure and ground state.", "Without spin–orbit coupling, the gap in r²SCAN+rVV10 of a compound of Pb, Bi or Po can be far wider than the real one, as it is in PbTe and Bi₂Te₃.", "With spin–orbit coupling a gap in r²SCAN+rVV10 is usually too narrow, so it needn't be nearer the real one than the gap without."], "structure": {"cell": {"a": 4.579, "b": 17.199, "c": 7.186}, "sites": [["Ca", "4a", 0, 0.0167, 0], ["Ca", "4a", 0, 0.1993, 0.2861], ["Zn", "4a", 0, 0.4101, 0.16], ["Bi", "4a", 0, 0.1705, 0.7607], ["Sb", "4a", 0, 0.4324, 0.779]], "relaxed_in": "r²SCAN+rVV10", "starting_structure": "a calculated one from the Open Quantum Materials Database"}, "values": {"mean_charges_e": {"Ca": 1.39, "Zn": 0.12, "Bi": -1.4, "Sb": -1.52}, "charges_of_unlike_sites_e": {"Ca1": 1.36, "Ca2": 1.42}, "mean_basin_volumes_Å3": {"Ca": 15.3, "Zn": 18.9, "Bi": 49.5, "Sb": 42.4}}, "ground_state": {"method": "r²SCAN+rVV10", "program": "our DFT code", "energy_above_hull_meV_per_atom": 0, "magnetic_order": "none"}, "run_times": {"this_property": ["Our DFT code, r²SCAN+rVV10 single point with Bader charges (10 atoms, 160 k-points): 38 s on 4 vCPUs (AMD EPYC)."]}}